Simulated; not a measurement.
{"formula": "Y2Ni3CuGe4", "space_group": "P-4m2", "property": "electric field gradients and quadrupole couplings", "method": {"name": "r²SCAN", "program": "our DFT code", "known_error": "In our tests on 74 crystals, 83 quadrupole couplings of various elements lay typically 10% from the measured ones, and within 25% four times in five, though small ones can be far off."}, "notes": ["The gradients are for atoms at rest. Vzz is the tensor's principal value of largest size. A coupling is the size of eQVzz/h, for the isotope's tabulated quadrupole moment Q (Stone, IAEA, INDC(NDS)-0833, 2021). A site's number counts its element's sites in the structure's order."], "caution": "Some of these results are doubtful; see the notes after them.", "structure": {"cell": {"a": 4.062, "c": 9.661}, "sites": [["Y", "2g", 0, 0.5, 0.2496], ["Ni", "1a", 0, 0, 0], ["Ni", "2g", 0, 0.5, 0.6231], ["Cu", "1b", 0.5, 0.5, 0], ["Ge", "1c", 0.5, 0.5, 0.5], ["Ge", "1d", 0, 0, 0.5], ["Ge", "2g", 0, 0.5, 0.8649]], "relaxed_in": "r²SCAN", "starting_structure": "a calculated one from the Alexandria database"}, "values": {"sites": {"Y": {"Vzz_1e21_V_per_m2": 2.54, "asymmetry": 0.28}, "Ni1": {"Vzz_1e21_V_per_m2": -0.31, "asymmetry": 0.0, "isotope": "61Ni", "quadrupole_coupling_size_MHz": 1.23, "highest_NQR_line_MHz": 0.617}, "Ni2": {"Vzz_1e21_V_per_m2": -1.51, "asymmetry": 0.0, "isotope": "61Ni", "quadrupole_coupling_size_MHz": 5.9, "highest_NQR_line_MHz": 2.95}, "Cu": {"Vzz_1e21_V_per_m2": 0.26, "asymmetry": 0.0, "Vzz_axis": "along c", "isotope": "63Cu", "quadrupole_coupling_size_MHz": 1.37, "highest_NQR_line_MHz": 0.683}, "Ge1": {"Vzz_1e21_V_per_m2": -8.13, "asymmetry": 0.0, "isotope": "73Ge", "quadrupole_coupling_size_MHz": 38.5, "highest_NQR_line_MHz": 6.42}, "Ge2": {"Vzz_1e21_V_per_m2": -8.24, "asymmetry": 0.0, "isotope": "73Ge", "quadrupole_coupling_size_MHz": 39.0, "highest_NQR_line_MHz": 6.51}, "Ge3": {"Vzz_1e21_V_per_m2": -1.57, "asymmetry": 0.07, "isotope": "73Ge", "quadrupole_coupling_size_MHz": 7.44, "highest_NQR_line_MHz": 1.24}}}, "ground_state": {"method": "r²SCAN", "program": "our DFT code", "energy_above_hull_meV_per_atom": 0, "magnetic_order": "none"}, "notes_on_the_results": {"notes": ["At Cu, a coarser mesh of k-points changes the gradient by 10%.", "By Löwdin's projections, Cu's d orbitals hold 9.68 electrons, and dxy + dx²−y² − (dxz + dyz)/2 − dz² is +0.02, with z along the axis of Vzz. These counts move charge from anions to cations, so they compare only between sites with like neighbours, and to about 0.03 electron. A positive imbalance makes Vzz more positive, but uneven p orbitals, which aren't counted, often outweigh it.", "The gradient at Ni1 and Ni2 is less sure than the known error says. In our repeats of gradients over 0.3 × 10²¹ V/m² that passed our other checks, our DFT code's and VASP's sizes differed by over a quarter at 17 of 48 sites of Ni and 12 of 44 of Ir, against 4% of all others.", "At Y, Ni1, Ni2, Ge1, Ge2 and Ge3, a coarser mesh of k-points may change the gradient by up to a quarter, or by 0.04 × 10²¹ V/m² where it is small."]}, "run_times": {"this_property": ["Our DFT code, r²SCAN single point with electric field gradients (10 atoms, 2,352 k-points): 43 s on 16 vCPUs (AMD EPYC).", "Our DFT code, r²SCAN single point with electric field gradients (10 atoms, 1,152 k-points): 82 s on 4 vCPUs (AMD EPYC).", "Our DFT code, r²SCAN single point (10 atoms, 576 k-points): 55 s on 4 vCPUs (AMD EPYC).", "Together these used 21 vCPU-minutes."]}}